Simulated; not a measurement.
{"formula": "LiBr", "space_group": "Fm-3m", "property": "the electronic and static permittivities, Born charges and optical vibrations at Γ", "method": {"name": "the dielectric response, starting from the crystal as relaxed in r²SCAN0", "program": "our DFT code", "run_in": "r²SCAN0", "as_run": ["Our DFT code calculated the response to a field and the vibrations at Γ by perturbation theory in r²SCAN0, for the relaxed crystal."], "by_quantity": ["birefringence: r²SCAN0, of the electrons alone, at long wavelengths; in size", "refractive index: r²SCAN0, of the electrons alone, at long wavelengths"], "in_general": "Perturbation theory gives the electronic permittivity and, except in most magnets, the Born charges. Where it can't take the ground state's functional, another stands in. Harmonic vibrations give the ions' part. Against measurements, r²SCAN's electronic permittivity was typically 5% off (HSE06's 2%), at worst 31% high or 66% low, and the top frequency 3%. Across 120 crystals, r²SCAN's static permittivity was typically 4% off below 20, and 21% above. Our DFT code gives the electrons' response and force constants. A repeat uses VASP. Our own scripts take slopes where runs give only forces or Berry phases, impose symmetry and sum rules, find the modes, and apply Gonze and Lee's formulas."}, "notes": ["Our DFT code calculated the response to a field and the vibrations at Γ by perturbation theory in r²SCAN0, for the relaxed crystal."], "values": {"electronic_permittivity": 3.13, "static_permittivity": 14.4, "refractive_index": 1.768, "birefringence": 0, "lowest_optical_vibration_at_Γ_in_cm⁻¹": 158, "highest_vibration_at_Γ_without_the_longitudinal_shift_in_cm⁻¹": 158, "highest_vibration_at_Γ_with_the_longitudinal_shift_in_cm⁻¹": 340}, "structure": {"cell": {"a": 5.465}, "sites": [["Li", "4a", 0, 0, 0], ["Br", "4b", 0.5, 0.5, 0.5]], "relaxed_in": "r²SCAN0", "starting_structure": "a measured one from the Crystallography Open Database"}, "notes_on_the_results": {"notes": ["Electronic permittivity ε∞, with the ions held: 3.13. Well below the gap and above the vibrations, the mean gives a refractive index of 1.768.", "Born charges in e, as means over directions: Li +1.22, Br −1.22.", "Static permittivity, with the ions free and the cell held: 14.4. The ions' part comes from the vibration at 158 cm⁻¹, whose kinetic energy is 92% Li.", "Optical vibrations at Γ, without the longitudinal shift, in cm⁻¹: 158* (×3). Those marked * are infrared-active. With the field that a long polar wave brings, the highest frequency in any direction is 340 cm⁻¹."]}, "run_times": {"this_calculation": ["Our DFT code, r²SCAN0 DFPT Γ-point phonons with their ground state (2 atoms, 6×6×6 k-mesh): 16 s on 16 vCPUs (Intel Xeon).", "Our DFT code, r²SCAN0 single point (2 atoms, 4×4×4 k-mesh): 2 s on 16 vCPUs (Intel Xeon).", "Our DFT code, r²SCAN0 DFPT permittivity and Born charges with their ground state, 2 runs (2 atoms): 9 s (4×4×4 k-mesh) and 44 s (6×6×6 k-mesh) on 16 vCPUs (Intel Xeon).", "Together these used 19 vCPU-minutes."]}}